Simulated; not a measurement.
{"formula": "TiRuP", "space_group": "P-62m", "property": "Bader charges", "method": {"name": "r²SCAN, with Bader's analysis of the density", "program": "our DFT code", "known_error": "In our tests on over 100 crystals, our DFT code's and VASP's mean charges of an element differed by 0.01 e in the median, and by about 0.3 e at most, in perchlorates, where our DFT code's match a calculation with all the electrons."}, "notes": ["Sites are numbered by element in the order of the structure's list, and are given only where an element's atoms differ by 0.05 e or more.", "A Bader charge is not an oxidation state: in a salt it's usually smaller, and in an alloy it also counts how the atoms share the space.", "Our own script averages the atoms' charges, and gives any maximum of the density on a bond between two like atoms of a non-metal or metalloid to those atoms.", "Electrons between the atoms, as in an electride, count as an atom's unless the density has a maximum there.", "The remaining notes are on the crystal's structure and ground state.", "A real form can lie above another if it is made at high pressure or temperature. DFT can also misrank two forms, as r²SCAN puts rutile above anatase, and hcp Co above bcc."], "caution": "The crystal's structure or ground state is in some doubt; see the notes after the results.", "values": {"mean_charges_e": {"Ti": 1.49, "Ru": -0.45, "P": -1.04}, "charges_of_unlike_sites_e": {"P1": -0.71, "P2": -1.2}, "mean_basin_volumes_Å3": {"Ti": 9.6, "Ru": 15.8, "P": 15.6}}, "structure": {"cell": {"a": 6.224, "c": 3.663}, "sites": [["Ti", "3f", 0.4173, 0, 0], ["Ru", "3g", 0.7489, 0, 0.5], ["P", "1a", 0, 0, 0], ["P", "2d", "1/3", "2/3", 0.5]], "relaxed_in": "r²SCAN", "starting_structure": "a calculated one from the Materials Project"}, "ground_state": {"method": "r²SCAN", "program": "our DFT code", "energy_above_hull_meV_per_atom": 12, "magnetic_order": "none"}, "notes_on_the_results": {"notes": ["The remaining notes are on the crystal's structure and ground state.", "The crystal lies 12 meV per atom above another structure of this formula, one built by analogy with a form of TiFeP, in space group Pnma."]}, "run_times": {"this_property": ["Our DFT code, r²SCAN single point with Bader charges (9 atoms, 896 k-points): 24 s on 4 vCPUs (AMD EPYC)."]}}